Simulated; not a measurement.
{"formula": "Sr4GaAl", "space_group": "P4/mmm", "property": "electric field gradients and quadrupole couplings", "method": {"name": "r²SCAN", "program": "dft", "known_error": "These runs use the DFT code's usual PAW data, as the ground state did."}, "notes": ["The gradients are for atoms at rest. Vzz is the tensor's principal value of largest size. A coupling is the size of eQVzz/h, for the isotope's tabulated quadrupole moment Q (Stone, IAEA, INDC(NDS)-0833, 2021). A site's number counts its element's sites in the structure's order.", "The gradients are those of the magnetic state, whose order, uneven filling of the orbitals or slight distortion can give a site a gradient or an asymmetry that the structure's symmetry forbids. Where it makes a site's atoms differ, the largest is given. An NQR line leaves out the hyperfine field of that order, which would split it."], "caution": "Some of these results are doubtful; see the notes after them.", "values": {"sites": {"Sr1": {"Vzz_1e21_V_per_m2": 0.0}, "Sr2": {"Vzz_1e21_V_per_m2": 0.65, "asymmetry": 0.0, "isotope": "87Sr", "quadrupole_coupling_size_MHz": 4.82, "highest_NQR_line_MHz": 0.803}, "Ga": {"Vzz_1e21_V_per_m2": -2.92, "asymmetry": 0.0, "isotope": "69Ga", "quadrupole_coupling_size_MHz": 12.1, "highest_NQR_line_MHz": 6.04}, "Al": {"Vzz_1e21_V_per_m2": -1.29, "asymmetry": 0.0, "Vzz_axis": "along c", "isotope": "27Al", "quadrupole_coupling_size_MHz": 4.56, "highest_NQR_line_MHz": 1.37}}}, "structure": {"cell": {"a": 3.948, "c": 14.759}, "sites": [["Sr", "2g", 0, 0, 0.3671], ["Sr", "2h", 0.5, 0.5, 0.1266], ["Ga", "1a", 0, 0, 0], ["Al", "1d", 0.5, 0.5, 0.5]], "relaxed_in": "r²SCAN", "starting_structure": "a calculated one from the Alexandria database"}, "ground_state": {"method": "r²SCAN", "program": "dft", "energy_above_hull_meV_per_atom": null, "magnetic_order": "ferrimagnetic"}, "notes_on_the_results": {"notes": ["At Sr1, Vzz is under 0.005 in size, and is counted as zero.", "At Sr2 and Ga, a coarser mesh of k-points may change the gradient by up to a quarter, or by 0.04 × 10²¹ V/m² where it is small.", "The remaining notes are on the crystal's structure and ground state.", "DFT often gives a metal weak moments that the real one lacks, so this one's may not be real.", "We don't give the energy above the hull, which is in doubt."]}, "run_times": {"this_property": ["r²SCAN single point with electric field gradients (6 atoms, 1,734 k-points, spin-polarised): 3.5 min on 4 vCPUs (Intel Xeon).", "r²SCAN single point with electric field gradients on a coarser k-mesh as a check (6 atoms, 768 k-points, spin-polarised): 2.3 min on 4 vCPUs (Intel Xeon).", "Together these used 23 vCPU-minutes."]}}